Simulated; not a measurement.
{"formula": "K2NiBr5", "space_group": "P4/mmm", "property": "magnetocrystalline anisotropy and orbital moments", "method": {"name": "r²SCAN with spin–orbit coupling, by second variation with a local stand-in for r²SCAN's exchange–correlation kernel in the spins' response", "program": "dft", "known_error": "On 20 ferromagnetic metals in our tests, given their measured structures and orders, it had the measured easy direction for 15 and the anisotropy constant within a factor of two for 10, but another order can reverse its sign."}, "notes": ["The finest k-mesh has 864 points, with 263 empty bands and a smearing of 0.1 eV.", "In the calculated order, spins are opposed in all of the Ni–Ni pairs at 5.11 Å and in none at 6.95 Å. The real crystal's pattern can be another.", "An element's sites are numbered as they come in the structure.", "The remaining notes are on the crystal's structure and ground state.", "r²SCAN+U+rVV10 can choose the wrong magnetic order, or give one to a crystal that really has none."], "caution": "The crystal's structure or ground state is in some doubt; see the notes after the results.", "values": {"anisotropy_constant_MJ_per_m3": null}, "structure": {"cell": {"a": 6.955, "c": 5.105}, "sites": [["K", "2e", 0, 0.5, 0.5], ["Ni", "1a", 0, 0, 0], ["Br", "1b", 0, 0, 0.5], ["Br", "4j", 0.2498, 0.2498, 0]], "relaxed_in": "r²SCAN+U+rVV10 (U = 2.4 eV on Ni)", "starting_structure": "a calculated one, made by putting other elements into a structure from the Materials Project or the Crystallography Open Database and relaxing it with the learned potential PET-OMat"}, "ground_state": {"method": "r²SCAN+U+rVV10", "program": "dft", "energy_above_hull_meV_per_atom": 101, "magnetic_order": "antiferromagnetic"}, "notes_on_the_results": {"notes": ["None of the figures below is given as a value, since it is an oxide or a halide that comes out as a metal, which is often false and then spoils the anisotropy.", "Spin–orbit coupling is added to the collinear state by second variation. In r²SCAN the spin moments within atomic spheres are Ni ±1.07, Br2 ±0.04 μB. This calculation leaves out the U, so its moments and gap differ from the ground state's.", "The easy axis comes out as c. Spins at right angles to it, along a, cost 0.81 meV per magnetic atom more, so K = 0.52 MJ/m³, to within about 0.01 from the k-points and their smearing.", "Orbital moments within atomic spheres, in second variation, with the spins along c and then along a, and positive where parallel to the atom's spin: Ni 0.048 and 0.055; Br2 0.008 and 0.009 μB.", "The remaining notes are on the crystal's structure and ground state.", "The crystal comes out as a metal with its U, which suits insulators: a U favours moments, and an order of charges or orbitals that would open a gap can be missed."]}, "run_times": {"this_property": ["r²SCAN single point with force-theorem magnetic anisotropy, 4 runs (16 atoms, 108 k-points, spin-polarised): from 78 s to 22 min (864-point k-mesh for the non-self-consistent bands) on 16 vCPUs (Intel Xeon), summing to 35 min.", "pymatgen, Ewald sums of magnetic dipoles: 2 s on 4 vCPUs (AMD EPYC).", "Together these used 9.4 vCPU-hours."]}}